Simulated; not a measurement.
{"formula": "PdAgGa3", "space_group": "C2/m", "property": "optical response and colour of a metal", "method": {"name": "r²SCAN", "program": "dft", "known_error": "In our tests on 21 metals, its reflectance near 633 nm missed the measured one by 4 percentage points in the median, but by 19 to 28 in copper, TiN and AuAl₂, and in an earlier test by 38 in VN."}, "notes": ["The spectrum is that of independent particles, without local fields or spin–orbit coupling. The free electrons' damping isn't calculated, but taken as 0.1 eV. The transitions between bands are smeared by 0.1 eV, and their lifetimes, which would smooth peaks and dips, are left out.", "A reflectance is a flat surface's at normal incidence, and the colour is that of its mirror reflection in daylight. They and ε are means over polarisations. The film is free-standing and has that mean ε, and the sunlight is AM1.5G. The sphere is far smaller than the wavelength, and a value for a range is a mean over photon energy.", "r²SCAN puts the filled d bands of Ag too high, so any transitions from them begin too low, in a true metal by some tenths of an eV.", "The lowest plasmon is taken as the first energy at which ε₁ rises through zero with an ε₂ under 2, or under 5 if that zero is sharp. The strongest peak of energy loss can lie far higher. Over 8 eV ε₁ often grazes zero, so the plasmon can be many eV wide, and another zero could have counted. Its energy hasn't been tested against measurement."], "structure": {"cell": {"a": 7.12, "b": 7.357, "c": 6.677, "beta": 102.48}, "sites": [["Pd", "4i", 0.1024, 0, 0.3374], ["Ag", "4i", 0.4361, 0, 0.1837], ["Ga", "4g", 0, 0.1845, 0], ["Ga", "8j", 0.2187, 0.1869, 0.6816]], "relaxed_in": "r²SCAN", "starting_structure": "a calculated one from the Alexandria database"}, "values": {"unscreened_plasma_energy_of_free_electrons_eV": 5.36, "least_unscreened_plasma_energy_over_polarisations_eV": 4.46, "polarisation_of_plasmon_and_onset": "in the direction in which the crystal conducts best", "lowest_plasmon_eV": 13.22, "interband_onset_eV": null, "reflectance_percent": {"450 nm": 65, "550 nm": 66, "633 nm": 69, "650 nm": 69}, "permittivity_at_633_nm": {"ε1": -15, "ε2": 26}, "interband_ε2": {"0.5 eV": 82, "0.75 eV": 61, "1 eV": 49, "1.25 eV": 41, "1.5 eV": 35, "2 eV": 24, "3 eV": 12, "5 eV": 5.6}, "plasmonic_quality_−ε1/ε2_at_633_nm": 0.56, "colour_CIELAB": {"L*": 85, "a*": 2, "b*": 2, "C*": 2}, "sunlight_absorbed_by_an_opaque_piece_percent": 30, "daylight_through_a_10_nm_film_percent": 19, "width_of_hyperbolic_range_eV": 0.0, "absorption_of_a_small_sphere_in_water_um2_per_um3": {"400 to 700 nm": 13, "700 to 1350 nm": 3.5}, "mean_interband_ε2_from_800_to_2500_nm": 52}, "ground_state": {"method": "r²SCAN", "program": "dft", "energy_above_hull_meV_per_atom": 97, "magnetic_order": "none"}, "notes_on_the_results": {"notes": ["The free electrons' plasma energy is 5.36 eV (5.8 nearly perpendicular to the ab plane, 5.7 along b and 4.5 at 4° from a). The plasmon is given for light polarised in the direction in which the crystal conducts best. With the transitions between bands, the lowest plasmon lies at 13.22 eV, where that polarisation's ε₁ rises through zero and ε₂, with the free electrons' part, is 1.0.", "For light polarised in the direction in which the crystal conducts best, the ε₂ of the transitions between bands is already over 1 at 0.3 eV, the lowest energy that is looked at, so no onset is given. A clear window, in which it stays under 1 just above the plasmon, is looked for only where the plasmon lies under 5 eV.", "At 633 nm, by axis, ε is −19 + 26i along b, −18 + 30i at 29° from c and −6.5 + 22i at 17° from a. Depending on the polarisation, the reflectance runs from 62 to 73%, a contrast of 12 points by the unrounded values.", "The absorption of a small sphere of it in water has no strong, clear peak between 0.5 and 5 eV, but rises to 95 μm² per μm³ by 5 eV. The sphere's plasmon needs ε₁ near −3.5 and a small ε₂."]}, "run_times": {"this_property": ["r²SCAN single point with independent-particle optics (10 atoms, 405 k-points, 138 bands, k·p interpolation between the k-points): 30 s on 16 vCPUs (AMD EPYC)."]}}